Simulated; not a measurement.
{"formula": "EuZnCl4", "space_group": "I4_1/a", "property": "magnetic ground state among collinear orders", "method": {"name": "r²SCAN+rVV10", "program": "dft", "known_error": "On compounds whose moments are Eu's in our tests, it told rightly whether a magnet has a net moment or is an antiferromagnet in 40 of 65, gave a net moment to 25 of the 51 antiferromagnets, and gave moments to all 6 that have no magnetic order. Its competing phases and elements may have used any of our builds. Put on one zero, their energies agreed within 0.13 meV per atom in nine of ten, but about one magnetic run in fifty ended in another state."}, "notes": ["The moments are spins alone, and a site's is that within a sphere whose radius is about 0.4 of its atom's shortest bond.", "r²SCAN can make the volume of a compound of divalent Eu 5% too small.", "r²SCAN puts europium's filled 4f states too high, so the real gap may be much wider than r²SCAN's."], "caution": "Some of these results are doubtful; see the notes after them.", "structure": {"origin_choice": 2, "cell": {"a": 6.442, "c": 14.126}, "sites": [["Eu", "4a", 0, 0.25, 0.125], ["Zn", "4b", 0, 0.25, 0.625], ["Cl", "16f", 0.1592, 0.0092, 0.2923]], "relaxed_in": "r²SCAN+rVV10", "starting_structure": "a calculated one, made by putting other elements into a structure from the Materials Project or the Crystallography Open Database and relaxing it with the learned potential PET-OMat"}, "values": {"magnetic_order": "ferromagnetic", "kind_of_order_is_decided_in_this_method": false, "net_moment_μB_per_formula_unit": 7.0, "magnetisation_T": 0.56, "site_moments_μB": {"Eu": 6.88}, "list_of_orders": [{"order": "parallel spins", "energy_meV_per_magnetic_atom": 0}, {"order": "spins opposed in 1/4 of the Eu–Eu pairs at 4.78 Å and half at 6.44 Å", "energy_meV_per_magnetic_atom": 0.4}, {"order": "spins opposed in half of the Eu–Eu pairs at 4.78 Å and all at 6.44 Å", "energy_meV_per_magnetic_atom": 0.4}, {"order": "spins opposed in half of the Eu–Eu pairs at 4.78 Å and none at 6.44 Å", "energy_meV_per_magnetic_atom": 0.5}, {"order": "spins opposed in all of the Eu–Eu pairs at 4.78 Å and none at 6.44 Å", "energy_meV_per_magnetic_atom": 0.6}]}, "ground_state": {"method": "r²SCAN+rVV10", "program": "dft", "energy_above_hull_meV_per_atom": 9}, "notes_on_the_results": {"notes": ["By their coarse meshes of k-points, the list's energies can be several meV off.", "The lowest orders that were compared lie within 1 meV per magnetic atom of each other, so in this method the crystal would order only below about 10 K, if at all, unless other pairs of spins couple more strongly.", "The magnetic order is undecided, since the lowest states are too close to rank with confidence. The values are for one of them.", "This is the lowest state found from six collinear starts. The list's distances and energies, per Eu, are from rougher runs with fewer k-points, on the structure relaxed from parallel spins. In the rougher runs, an opposed order at +0.6 meV per Eu has a gap in r²SCAN+rVV10 that is 0.08 eV wider than parallel spins'. The list leaves out further states, from +0.5 up."]}}